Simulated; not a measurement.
{"material": "amorphous B₆₅La₂₃Si₁₂ oxynitride with 10% N", "family": "silicate glasses and oxynitrides", "design": {"base": "B", "second": "Si", "second_percent": 12, "third": "La", "third_percent": 23, "fourth": null, "fourth_percent": 0, "nitrogen": 10}, "nominal_atomic_percent": {"B": 26.15, "La": 9.25, "N": 5.98, "O": 53.79, "Si": 4.83}, "method": "The learned potential PET-MAD-S 1.6 cooled 6 melts of about 101 atoms (starting temperature 3300 to 3800 K) at 91 to 110 K/ps, with its pressure corrected to DFT's, to 45% of their starting temperature, and then to 300 K in a few ps. r²SCAN+rVV10 then relaxed each glass's atoms and volume at 0 K. Springs kept the hot anions from pairing. So fast a quench leaves more disorder than a real glass has, and the composition may really crystallise or unmix. VASP then calculated the cells in r²SCAN+rVV10 at one k-point, without spin. A cell counts as relaxed if no force is over 0.15 eV/Å. A learned potential proposes how the ions follow a strain or a field, and directions in which it slides are pinned. That can leave one cell's modulus a fifth too high. The moduli are Voigt's averages, an upper bound. Neighbours are counted within 1.32 times the cation's usual distance to its three nearest anions, and their means are over the cations. The mean bond length averages each kind of bond's median. The formation energy is from the elements' crystals and molecules, whose runs had their own cutoff and k-meshes, with no correction. ε∞ and the Born charges are plain r²SCAN's. The spectrum is VASP's r²SCAN+U, with a U of 3 eV on La's 4f shell, in Dudarev's form. It is of independent electrons on a 2×2×2 mesh, with the empty bands raised by HSE06's shift from r²SCAN+U's levels. Tauc's line is fitted where α is 30,000 to 200,000 per cm, and no gap is given where it ends well below the cells' lowest transitions. The index is at 633 nm, from ε∞ in a finite field, with that spectrum's dispersion.", "check_against_measurements": {"summary": "Against measurements on dense films and bulk glasses of oxides and oxynitrides, this method's mean error, and its root-mean-square error in a change, were: density 1% low and 5% (45 cases); Young's modulus 18% low and 21% (29 cases); index 1% high and 3% (34 cases); dielectric constant κ 3% low and 37% (76 cases); Tauc gap 13% low and 23% (31 cases, and 1 with no value). Over amorphous materials of all sorts, they were 1% high and 2% for 50 bond lengths, and 1% high and 13% for 53 coordination numbers. No formation energy or thermal conductivity was compared. Those cases had no U on La, so the Tauc gap and the index with it haven't been compared with measurements.", "properties": {"density": {"bar": "met", "least_change_taken_as_resolved": "12%"}, "Young's modulus": {"bar": "missed, with an error in a change of 21% (23% among films), against a bar of 11% and 64% for predicting no change", "least_change_taken_as_resolved": "26%"}, "refractive index": {"bar": "missed, with an error in a change of 4.1% among films, against a bar of 3.5% and 19% for predicting no change", "least_change_taken_as_resolved": "7%"}, "dielectric constant κ": {"bar": "missed, with an error in a change of 37% (45% among films), against a bar of 15% and 90% for predicting no change", "least_change_taken_as_resolved": "57%"}, "Tauc gap": {"bar": "missed, with an error in a change of 23%, against a bar of 9% and 39% for predicting no change", "least_change_taken_as_resolved": "26%"}, "mean bond length": {"bar": "missed, with an error in a change of 2.7% among films, against a bar of 2% and 22% for predicting no change", "least_change_taken_as_resolved": "4%"}, "mean coordination number": {"bar": "missed, with an error in a change of 13% (15% among films), against a bar of 10% and 69% for predicting no change", "least_change_taken_as_resolved": "17%"}}}, "density_g_per_cm3": {"mean": 3.575, "standard_error": 0.053, "cells": 6}, "youngs_modulus_gpa": {"mean": 63.591, "standard_error": 5.556, "cells": 6}, "refractive_index": {"mean": 1.728, "standard_error": 0.013, "cells": 4}, "static_dielectric_constant": {"mean": 9.567, "standard_error": 0.721, "cells": 4}, "tauc_gap_ev": {"mean": 5.405, "standard_error": 0.17, "cells": 4}, "mean_coordination": {"mean": 4.276, "standard_error": 0.049, "cells": 6}, "mean_bond_length_angstrom": {"mean": 1.909, "standard_error": 0.012, "cells": 6}, "formation_energy_ev_per_atom": {"mean": -2.734, "standard_error": 0.009, "cells": 6}, "reuss_lower_bound_on_youngs_modulus_gpa": 49.326, "neighbours": {"B": {"N": {"number": 0.506, "median_distance_angstrom": 1.436}, "O": {"number": 2.589, "median_distance_angstrom": 1.389}}, "La": {"N": {"number": 0.554, "median_distance_angstrom": 2.56}, "O": {"number": 7.179, "median_distance_angstrom": 2.56}}, "N": {"B": {"number": 2.222, "median_distance_angstrom": 1.436}, "La": {"number": 0.861, "median_distance_angstrom": 2.56}, "Si": {"number": 0.167, "median_distance_angstrom": 1.693}}, "O": {"B": {"number": 1.258, "median_distance_angstrom": 1.389}, "La": {"number": 1.237, "median_distance_angstrom": 2.56}, "Si": {"number": 0.342, "median_distance_angstrom": 1.634}}, "Si": {"N": {"number": 0.207, "median_distance_angstrom": 1.693}, "O": {"number": 3.828, "median_distance_angstrom": 1.634}}}, "spectrum": {"note": "Near and below the gap it includes the defect states that so fast a quench leaves.", "photon_energy_ev": [4.4, 4.9, 5.4, 5.9, 6.4, 6.9, 7.4, 7.9, 8.4], "epsilon_2": [0.0, 0.0, 0.028, 0.105, 0.303, 0.689, 1.103, 1.747, 2.288]}, "notes_on_the_results": {"remarks": ["HSE06's highest filled and lowest empty levels at Γ, which may be a defect's, lie 5.38, 5.41, 5.10, 4.99 eV apart in the cells. It puts the six levels on each side of the gap 1.06 eV further apart, on average, than r²SCAN+U does.", "Tauc's line is fitted to the cells' mean r²SCAN+U spectrum of independent electrons, raised by that much, where α is 30,000 to 200,000 cm⁻¹. α first reaches 10,000 cm⁻¹ at 5.75 eV and 100,000 cm⁻¹ at 6.70 eV.", "The cells' own indices are 1.711, 1.752, 1.747, 1.702, and those cells' mean density is 3.550 g/cm³."]}, "run_times": ["melt and quench on the learned potential PET-MAD-S 1.6 (with VASP's single points, to correct its pressure), 6 runs (97 to 102 atoms): 3,754 to 4,900 s each on 4 vCPUs (AMD EPYC, Intel Xeon).", "r²SCAN+rVV10 relaxation in VASP, 6 runs (97 to 102 atoms): 274 to 874 s each on 16 vCPUs (AMD EPYC, Intel Xeon).", "r²SCAN response to a field in VASP, 4 runs (97 to 102 atoms): 1,071 to 2,603 s each on 16 vCPUs (AMD EPYC, Intel Xeon).", "r²SCAN+rVV10 force constants in VASP, 4 runs (97 to 102 atoms): 564 to 911 s each on 16 vCPUs (AMD EPYC, Intel Xeon).", "r²SCAN+rVV10 elastic constants in VASP, 6 runs (97 to 102 atoms): 935 to 1,366 s each on 16 vCPUs (AMD EPYC, Intel Xeon).", "HSE06 levels in VASP, 4 runs (97 to 102 atoms): 123 to 292 s each on 16 vCPUs (AMD EPYC, Intel Xeon).", "r²SCAN response to a field in VASP (again, by damped steps, as the Born charges had missed their sum rule) (102 atoms): 1,475 s on 16 vCPUs (Intel Xeon).", "r²SCAN+U levels in VASP, 4 runs (97 to 102 atoms): 126 to 328 s each on 4 vCPUs (AMD EPYC).", "r²SCAN+U optical spectrum in VASP, 4 runs (97 to 102 atoms): 578 to 979 s each on 16 vCPUs (AMD EPYC)."]}